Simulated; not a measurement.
{"formula": "AgCuNi2F8", "space_group": "Cmmm", "property": "magnetic ground state among collinear orders", "method": {"name": "r²SCAN+U (U = 3 eV on Cu and 2.4 eV on Ni)", "program": "dft", "known_error": "On oxides and halides with a U in our tests, it told rightly whether a magnet has a net moment or is an antiferromagnet in 158 of 184, missed measured ordered moments by 0.3 μB on average, and gave an order to 10 of 11 that really have none. Its competing phases and elements may have used one too. Put on one zero, their energies agreed within 0.13 meV per atom in nine of ten, but about one magnetic run in fifty ended in another state."}, "notes": ["The moments are spins alone, and a site's is that within a sphere whose radius is about 0.4 of its atom's shortest bond.", "A label such as F1 counts that element's sites, in the structure's order.", "Where Cu is beyond divalent, the gap and the moments can be false: r²SCAN with a U gave both to LaCuO₃, whose films are paramagnetic metals (Wang et al., arXiv:2504.07369, 2025)."], "caution": "Some of these results are doubtful; see the notes after them.", "values": {"magnetic_order": "ferrimagnetic", "kind_of_order_is_decided_in_this_method": true, "net_moment_μB_per_formula_unit": 2.0, "magnetisation_T": 0.16, "site_moments_μB": {"Ag": -0.56, "Cu": -0.83, "Ni": 1.72, "F1": -0.06, "F2": 0.06, "F3": -0.04}, "list_of_orders": [{"order": "the ground state's order (spins opposed in none of the Ni–Ni pairs at 3.06 Å, none of the Ag–Cu pairs at 3.22 Å, all of the Cu–Ni pairs at 3.66 Å and all at 3.71 Å)", "energy_meV_per_magnetic_atom": -27}, {"order": "spins opposed in none of the Ni–Ni pairs at 3.06 Å, half of the Ag–Cu pairs at 3.22 Å, all of the Cu–Ni pairs at 3.66 Å and none at 3.71 Å", "energy_meV_per_magnetic_atom": -21}, {"order": "spins opposed in none of the Ni–Ni pairs at 3.06 Å, half of the Ag–Cu pairs at 3.22 Å, all of the Cu–Ni pairs at 3.66 Å and all at 3.71 Å", "energy_meV_per_magnetic_atom": -21}, {"order": "spins opposed in all of the Ni–Ni pairs at 3.06 Å, none of the Ag–Cu pairs at 3.22 Å, half of the Cu–Ni pairs at 3.66 Å and half at 3.71 Å", "energy_meV_per_magnetic_atom": -18.6}, {"order": "Ag opposed to Cu and Ni (spins opposed in none of the Ni–Ni pairs at 3.06 Å, all of the Ag–Cu pairs at 3.22 Å, none of the Cu–Ni pairs at 3.66 Å and none at 3.71 Å)", "energy_meV_per_magnetic_atom": -14.2}, {"order": "Ag and Ni opposed to Cu (spins opposed in none of the Ni–Ni pairs at 3.06 Å, all of the Ag–Cu pairs at 3.22 Å, all of the Cu–Ni pairs at 3.66 Å and all at 3.71 Å)", "energy_meV_per_magnetic_atom": -6.6}, {"order": "parallel spins", "energy_meV_per_magnetic_atom": 0}]}, "structure": {"cell": {"a": 6.66, "b": 6.776, "c": 6.405}, "sites": [["Ag", "2a", 0, 0, 0], ["Cu", "2d", 0, 0, 0.5], ["Ni", "4l", 0, 0.5, 0.2614], ["F", "4i", 0, 0.3142, 0], ["F", "4j", 0, 0.3125, 0.5], ["F", "8o", 0.203, 0, 0.2799]], "relaxed_in": "r²SCAN+U (U = 3 eV on Cu and 2.4 eV on Ni)", "starting_structure": "a calculated one from the Alexandria database"}, "ground_state": {"method": "r²SCAN+U", "program": "dft", "energy_above_hull_meV_per_atom": 50}, "notes_on_the_results": {"notes": ["By their coarse meshes of k-points, the list's energies can be several meV off.", "Spins are parallel out to 3.35 Å, and opposed in all of the Cu–Ni pairs at 3.66 Å and in all at 3.72 Å.", "This is the lowest state found from 23 collinear starts. The list's distances and energies, per Ag or Cu or Ni atom, are from rougher runs with fewer k-points, on the structure relaxed from parallel spins. With the two compared states relaxed and with the full k-points, this state lies 28 meV per Ag or Cu or Ni atom below parallel spins. The list leaves out further states, from −20 up.", "The electrons with a U may settle in several states, and this is the lowest that a search found in this cell.", "The crystal has moments on Ag, which has no U, and in our tests on such compounds so narrow a gap in r²SCAN+U was typically a seventh of HSE06's."]}}